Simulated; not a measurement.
{"formula": "V4C3S", "space_group": "P6_3/mmc", "property": "magnetocrystalline anisotropy and orbital moments", "method": {"name": "r²SCAN with spin–orbit coupling, in the projected form, by second variation, summed by tetrahedra, without the spins' canting", "program": "dft", "known_error": "On 20 ferromagnetic metals in our tests, given their measured structures and orders, it had the measured easy direction for 16 and the anisotropy constant within a factor of two for 10, but another order can reverse its sign. r²SCAN has no unique form for spins that can tilt. On 60 random magnets with small cells, in the DFT code but with smearing, older PAW data and coarser k-meshes, the spin–orbit part in its multicollinear form, which we trust less, differed from the projected form's by a median of 21%, and had the other sign for 6."}, "notes": ["The anisotropy is for 0 K, and includes the dipolar energy. We haven't tested the orbital moments against measurements.", "The remaining notes are on the crystal's structure and ground state.", "r²SCAN can give a metal moments that are too large, or that the real one lacks, and can choose the wrong order."], "values": {"anisotropy_constant_MJ_per_m3": 0.0074, "anisotropy_energy_meV_per_magnetic_atom": 0.0019, "easy_axis": "c", "hard_axis": "[120]", "direction_is_clear_of_the_k_point_error": true, "orbital_moments_μB": {"spins along c": {"V1": -0.004, "V2": -0.002}, "spins along a": {"V1": -0.008, "V2": -0.002}}}, "structure": {"cell": {"a": 2.996, "c": 20.655}, "sites": [["V", "4e", 0, 0, 0.1667], ["V", "4f", "1/3", "2/3", 0.0591], ["C", "2a", 0, 0, 0], ["C", "4f", "1/3", "2/3", 0.6156], ["S", "2c", "1/3", "2/3", 0.25]], "relaxed_in": "r²SCAN", "starting_structure": "a calculated one from the Open Quantum Materials Database"}, "ground_state": {"method": "r²SCAN", "program": "dft", "energy_above_hull_meV_per_atom": 114, "magnetic_order": "antiferromagnetic", "kind_of_order_is_decided_in_this_method": false}, "notes_on_the_results": {"notes": ["In the calculated order, spins are opposed in 2/3 of the V1–V1 pairs at 3.00 Å and in none at 3.44 Å. An element's sites are numbered as they come in the structure. The real crystal's pattern can be another.", "Spin–orbit coupling is added to the collinear state by second variation. In r²SCAN the spin moments within atomic spheres are V1 ±0.57, V2 ±0.23 μB.", "The easiest direction is c. Spins along a cost 0.0019 meV per magnetic atom more, and along [120], the hardest, 0.0053. The barrier between the first two is K = 0.0074 MJ/m³, to within about 0.0007 from the k-points and how they are summed. The order has less symmetry than the crystal, and this is for the domain whose spins are reversed by the shortest step along [110] and kept by that along a.", "In meV per magnetic atom, the energy along a less that along c is made of +0.0021 from spin–orbit coupling in second variation with smearing, +0.0003 from removing the smearing and −0.0006 from the dipolar fields between the atoms (without a sample's shape). Half the change in each element's spin–orbit energy is V +0.0011, C −0.0001, S +0.0010. That splits what two elements cause together equally between them, and would add up to the first part if second order were exact.", "Orbital moments are means over a site's atoms, projected on orthogonalised (Löwdin) atomic orbitals, in second variation, and positive where parallel to the atom's spin.", "The dipolar part is summed over the spin density of the run without spin–orbit coupling. It leaves out each atom's field on itself, taking an atom to be all the points that lie nearest to it. With touching spheres as the atoms, it would be −0.0001 meV per magnetic atom, in place of −0.0006.", "In its projected form, r²SCAN sees the spin density only along the direction that is being tested, so a tilt of the spins away from that direction has no exchange field. Symmetry lets the spins cant when they lie along some of these directions. The projected form leaves out the energy of that canting, which can exceed the whole anisotropy, and reverse its sign.", "The finest k-mesh has 1,232 points. The directions' energies are summed on it by tetrahedra, which have no smearing but converge more slowly with the k-mesh. The density, the spin and orbital moments and the elements' shares have a Gaussian smearing of 0.1 eV. The PAW data and the cutoff, of 429 eV, are the defaults of the DFT code."]}, "run_times": {"this_property": ["r²SCAN single point (32 atoms, 154 k-points, spin-polarised): 64 s on 8 vCPUs (Intel Xeon).", "NumPy and SciPy, dipolar sum over the spin density: 15 s on 8 vCPUs (Intel Xeon).", "r²SCAN single point with force-theorem magnetic anisotropy, continued from the converged state, 2 runs (32 atoms, 154 k-points, spin-polarised): 2.5 min and 17 min (1,232-point k-mesh for the non-self-consistent bands) on 8 vCPUs (Intel Xeon).", "Together these used 2.7 vCPU-hours."]}}